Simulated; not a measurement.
{"formula": "BaSrCdAsP", "space_group": "Cmc2_1", "property": "band gap under pressure", "method": {"name": "r²SCAN+rVV10, from cells of slightly less and more volume with the shape and atoms relaxed, at 0 K", "program": "dft", "known_error": "In our tests of r²SCAN on nine mostly stiff crystals without moments, the gap's dE/d ln V was on average 1.0 eV from the measured one and its dE/dP 7 meV per GPa, though a soft crystal's error per GPa can be many times that."}, "caution": "The crystal's structure or ground state is in some doubt; see the notes after the results.", "structure": {"cell": {"a": 4.463, "b": 17.225, "c": 7.605}, "sites": [["Ba", "4a", 0, 0.2066, 0], ["Sr", "4a", 0, 0.0335, 0.3388], ["Cd", "4a", 0, 0.4059, 0.1795], ["As", "4a", 0, 0.4394, 0.5451], ["P", "4a", 0, 0.1667, 0.5907]], "relaxed_in": "r²SCAN+rVV10", "starting_structure": "a calculated one from the Open Quantum Materials Database"}, "values": {"gap_slope_with_pressure_meV_per_GPa": 59.2, "gap_slope_with_log_volume_eV": -2.61, "least_direct_gap_slope_with_log_volume_eV": -2.61, "hydrostatic_bulk_modulus_GPa": 44.2}, "ground_state": {"method": "r²SCAN+rVV10", "program": "dft", "energy_above_hull_meV_per_atom": 0, "band_gap_eV": 1.06, "magnetic_order": "none"}, "notes_on_the_results": {"notes": ["With 2% less and more volume (steps of 0.02 in ln V), and the shape and atoms relaxed, the pressure changes by +0.92 and −0.85 GPa, which is a bulk modulus of 44.2 GPa. Each 1% of volume changes a by 0.22%, b by 0.26% and c by 0.52%.", "The r²SCAN+rVV10 gap changes by +51 meV when squeezed and by −54 meV when stretched, so dE/d ln V is −2.61 eV and dE/dP is 59.2 meV per GPa.", "The gap stays direct, so the least direct gap has nearly the same slope.", "The remaining notes are on the crystal's structure and ground state.", "At its size, the gap in r²SCAN+rVV10 is typically 20 to 40% too narrow, by our tests, and can be under half the real one."]}, "run_times": {"this_property": ["r²SCAN+rVV10 relaxation in a fixed cell, 6 runs (10 atoms, 160 k-points): from 6 s (1 step) to 30 s (4 steps) on 16 vCPUs, summing to 87 s.", "r²SCAN+rVV10 single point with band energies, 3 runs (10 atoms, 45 k-points, bands at 30 k-points): 10 s each on 4 vCPUs (AMD EPYC), summing to 30 s.", "Together these used 25 vCPU-minutes."]}}